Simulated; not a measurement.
{"formula": "FeGe2", "space_group": "I4/mcm", "property": "surface energy and work function", "of": {"face": "(1 0 0)", "termination": "Ge, with Fe at 0.91 Å beneath it as cut"}, "method": {"name": "r²SCAN on a slab", "program": "dft", "known_error": "In our r²SCAN tests on four faces of Fe and Ni, work functions were 0.25 to 1.0 eV too low, and Fe's mean surface energy matched measurement; other magnets' are untested."}, "notes": ["The slab was started in the crystal's magnetic order, and no other was tried at the face.", "The surface stress is rough: in our test on one face of a metal, it went from 0.8 to 1.9 N/m with the mesh and the thickness.", "The moments are sizes, for each element's outermost atoms, however deep those lie. Each is within a sphere whose radius is about 0.4 of its atom's shortest bond, so a change in that bond at the face changes the value by that alone.", "The cut breaks 27.5 Fe–Ge (2.55 Å) bonds per nm², for the two new faces together.", "The slab is bare and stoichiometric. A learned potential (PET-OMat) chose its cut and starting positions, from which r²SCAN relaxed it. A reconstruction may have been missed, and no other thickness was tried.", "The remaining notes are on the crystal's structure and ground state.", "r²SCAN puts the magnetic metals Cr, Fe and Co too low in energy beside many of their compounds, so one that has been made can seem unstable, most of all where that element is among its competing phases.", "r²SCAN can give a metal moments that are too large, or that the real one lacks, and can choose the wrong order."], "values": {"surface_energy_J_per_m2": 1.35, "work_function_eV": 4.88, "tensile_surface_stress_averaged_over_directions_N_per_m": 0.0, "outer_atoms_move_out_from_slab_middle_A": {"Ge": 0.01}, "moment_within_spheres_of_topmost_atoms_μB": {"Fe": 1.98}, "their_moment_within_spheres_in_the_crystal_μB": {"Fe": 2.08}}, "structure": {"cell": {"a": 5.911, "c": 4.918}, "sites": [["Fe", "4a", 0, 0, 0.25], ["Ge", "8h", 0.1547, 0.6547, 0]], "relaxed_in": "r²SCAN", "starting_structure": "a calculated one from the Materials Project", "slab": {"atoms": 24, "thickness_A": 11.8, "surface_cell": {"a": 4.92, "b": 5.91, "gamma": 90.0}}}, "ground_state": {"method": "r²SCAN", "program": "dft", "energy_above_hull_meV_per_atom": 130, "magnetic_order": "antiferromagnetic"}, "run_times": {"this_property": ["The learned potential PET-OMat, first guess at the structure, which DFT may not use (12 atoms): 7 s on 4 vCPUs (Intel Xeon).", "The learned potential PET-OMat, screening and relaxations of candidate slabs, 3 runs (at most 96 atoms): from 41 s (1 face) to 2.7 min (12 faces) on 16 vCPUs, summing to 4.2 min.", "r²SCAN relaxation in a fixed cell, 3 runs (spin-polarised, cell with vacuum): from 6.7 min (24 atoms, 56 k-points, 4 steps) to 16 min (36 atoms, 35 k-points, 4 steps) on 16 vCPUs, summing to 32 min.", "r²SCAN single point, 6 runs (spin-polarised): from 69 s (12 atoms, 1,210 k-points) to 12 min (36 atoms, 80 k-points, cell with vacuum) on 16 vCPUs, summing to 31 min.", "Together these used 18 vCPU-hours.", "These runs were for 3 cuts of its faces together."]}}